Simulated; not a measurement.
{"formula": "Ac2CdBr8", "space_group": "C2/m", "property": "one free layer's structure and bands, and the energy to peel it off the crystal", "method": {"name": "r²SCAN+rVV10, with HSE06 for the gap that is marked so", "program": "dft", "known_error": "In our tests its exfoliation energies lay within the wide scatter of measurements for three crystals and 35% under the one measurement for a fourth, the gaps of 11 monolayers were on average a fifth narrower than tunnelling spectra give on a substrate (which itself narrows them), and the ionisation energies of three dichalcogenides were within 0.15 eV of the usual values on a substrate, so that with the narrow gaps their affinities came out 0.4 to 0.6 eV too large, while wide-gap BN's ionisation energy was 1.5 eV too small. Those tests were all without HSE06."}, "notes": ["Here k is in the reciprocal vectors of the layer's cell.", "The layer's other figures leave out spin–orbit coupling.", "The shortest contact between the crystal's layers is Br–Br.", "The layer was relaxed with about 14 Å of vacuum between its images, keeping its symmetry, and wasn't tested for distortions or unstable vibrations. Its cell is converged to about 0.3% by its stress, with any steps made between relaxations in fixed cells.", "The space group and the ground state are the bulk crystal's, as are the sizes of the errors in the later notes, though their warnings about the method hold for the layer too.", "The remaining notes are on the crystal's structure and ground state.", "The gap of a halide in r²SCAN+rVV10 is typically 25 to 35% too narrow, by our tests."], "caution": "Some of these results are doubtful; see the notes after them.", "structure": {"free_layer": {"layer_group_in_its_standard_setting": "c2/m11", "cell": {"a": 4.312, "b": 13.059, "gamma": 99.5}, "columns": ["element", "x", "y", "height_Å"], "atoms": [["Cd", 0.0, 0.0, 0.0], ["Ac", 0.6575, 0.315, -0.144], ["Ac", 0.3425, 0.685, 0.144], ["Br", 0.1587, 0.3174, -2.255], ["Br", 0.91, 0.8201, -1.482], ["Br", 0.5431, 0.0862, -1.457], ["Br", 0.7743, 0.5485, -1.385], ["Br", 0.2257, 0.4515, 1.385], ["Br", 0.4569, 0.9138, 1.457], ["Br", 0.09, 0.1799, 1.482], ["Br", 0.8413, 0.6826, 2.255]], "relaxed_in": "r²SCAN+rVV10"}, "bulk_crystal": {"cell": {"a": 21.348, "b": 4.336, "c": 7.831, "beta": 93.33}, "sites": [["Cd", "2a", 0, 0, 0], ["Ac", "4i", 0.3435, 0, 0.6816], ["Br", "4i", 0.1016, 0, 0.5311], ["Br", "4i", 0.1306, 0, 0.0211], ["Br", "4i", 0.2649, 0, 0.3085], ["Br", "4i", 0.4921, 0, 0.7698]], "relaxed_in": "r²SCAN+rVV10", "starting_structure": "a calculated one from the Alexandria database"}}, "values": {"exfoliation_energy_meV_per_Å2": 11.3, "exfoliation_energy_meV_per_atom": 57, "exfoliation_energy_from_a_better_stacking_meV_per_Å2": 12.5, "layer_band_gap_eV": 3.82, "layer_gap_is_direct": null, "layer_least_direct_gap_eV": 3.85, "layer_least_direct_gap_at": "Γ", "layer_band_gap_hse06_eV": 4.45, "layer_band_gap_with_spin_orbit_eV": 3.77, "layer_ionisation_energy_eV": 7.32, "layer_electron_affinity_eV": 3.51, "layer_magnetic_order": "none", "layer_thickness_between_outermost_nuclei_Å": 4.51, "layer_strain_when_freed_percent": {"least": -0.6, "greatest": 0.1}, "layer_spacing_in_the_crystal_Å": 6.49, "shortest_contact_between_layers_Å": 3.76}, "ground_state": {"method": "r²SCAN+rVV10", "program": "dft", "energy_above_hull_meV_per_atom": 59, "magnetic_order": "none"}, "notes_on_the_results": {"notes": ["By an estimate from runs of rigid layers, the crystal would gain 1.3 meV/Å² by sliding its layers to another stacking.", "The layer's gap comes out indirect, with its valence top at a point near k = (0.13, −0.06) and its conduction bottom at Γ, but by under 0.1 eV, too little for the method to settle.", "In HSE06, by the DFT code, at the same positions and without spin–orbit coupling, the layer's gap is 4.45 eV, direct or nearly so. The crystal's gap in HSE06 is 4.15 eV.", "In the DFT code's r²SCAN+rVV10, the layer's gap is 3.77 eV with spin–orbit coupling and 3.82 eV without."]}, "run_times": {"this_property": ["r²SCAN+rVV10 single point, 8 runs (11 atoms): from 34 s (60 k-points) to 81 s (12 k-points, cell with vacuum) on 4 vCPUs (Intel Xeon), summing to 7.9 min.", "r²SCAN+rVV10 single point, 5 runs (11 atoms, 60 k-points): 15 to 20 s each on 16 vCPUs (Intel Xeon), summing to 85 s.", "r²SCAN+rVV10 relaxation in a fixed cell, 4 runs (11 atoms, 12 k-points, cell with vacuum): from 61 s (4 steps) to 1.7 min (5 steps) on 16 vCPUs (Intel Xeon), summing to 5.1 min.", "r²SCAN+rVV10 single point with band energies, 6 runs (11 atoms, 12 k-points): from 16 s (bands at 28 k-points) to 41 s (bands at 21 k-points) on 16 vCPUs, summing to 3.4 min.", "HSE06 single point with band energies (11 atoms, 5 k-points, bands at 1 k-point, cell with vacuum): 17 s on 32 vCPUs (Intel Xeon).", "HSE06 single point with band energies (11 atoms, 25 k-points, bands at 2 k-points): 19 s on 16 vCPUs (Intel Xeon).", "r²SCAN+rVV10+SOC single point with band energies (11 atoms, 10 k-points, bands at 11 k-points, cell with vacuum): 2.6 min on 16 vCPUs (Intel Xeon).", "Together these used 4.1 vCPU-hours."]}}